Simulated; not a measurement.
{"material": "amorphous Ta₇₇La₂₃ oxide", "nominal_atomic_percent": {"La": 7.03, "O": 69.42, "Ta": 23.55}, "how_its_cells_were_made": "The learned potential PET-MAD-S 1.6 cooled 6 melts of about 98 atoms (starting temperature 4100 to 4500 K) at 91 to 99 K/ps, with its pressure corrected to DFT's, to 45% of their starting temperature, and then to 300 K in a few ps. VASP, in r²SCAN+rVV10 without spin, then relaxed each glass's atoms and volume at 0 K. Springs kept the hot anions from pairing. So fast a quench leaves more disorder than a real glass has, and the composition may really crystallise or unmix.", "cell": "Number 2 of 6. One cell's values scatter about the glass's.", "atoms_in_the_cell": {"La": 7, "O": 68, "Ta": 23}, "structure": {"method": "A learned potential's quench, last relaxed in r²SCAN+rVV10 by our DFT code.", "cubic_cell_side_angstrom": 11.028, "positions_angstrom": {"La": [[2.71, 1.05, 2.22], [10.09, 10.1, 1.26], [2.52, 7.18, 7.88], [8.06, 3.7, 5.57], [10.72, 4.24, 8.0], [6.77, 8.33, 10.24], [4.5, 9.15, 4.88]], "O": [[3.83, 8.32, 2.27], [3.2, 4.23, 10.35], [0.72, 1.07, 0.9], [4.39, 7.24, 6.3], [7.89, 1.98, 9.36], [3.03, 1.53, 5.6], [4.96, 7.27, 0.2], [0.21, 6.51, 0.48], [4.24, 1.91, 8.26], [7.79, 5.85, 10.76], [9.37, 7.93, 10.06], [0.74, 8.55, 8.23], [7.74, 10.21, 0.35], [2.06, 4.66, 4.0], [8.31, 4.35, 8.21], [4.64, 9.96, 10.85], [7.52, 3.04, 0.59], [2.98, 5.88, 1.5], [4.61, 3.47, 5.53], [9.3, 2.03, 6.94], [4.82, 10.75, 6.88], [6.57, 5.53, 6.14], [8.96, 7.86, 1.74], [10.91, 10.32, 9.96], [1.24, 5.44, 9.2], [5.53, 0.85, 4.59], [8.67, 9.98, 3.29], [0.12, 6.13, 3.75], [7.64, 10.99, 5.87], [2.51, 7.37, 10.43], [6.38, 0.0, 9.23], [6.81, 3.65, 3.62], [4.6, 8.66, 8.63], [6.58, 2.16, 6.88], [6.77, 8.17, 5.23], [1.15, 3.19, 6.6], [4.59, 6.06, 3.84], [5.8, 3.96, 9.52], [9.76, 4.1, 10.49], [5.54, 4.7, 1.32], [2.63, 10.73, 8.91], [0.3, 0.57, 5.78], [10.36, 2.63, 2.37], [0.73, 6.25, 6.56], [8.75, 1.54, 4.2], [3.12, 5.02, 6.53], [2.98, 1.54, 10.75], [2.03, 10.02, 0.59], [0.42, 2.11, 9.7], [2.67, 10.32, 3.8], [8.91, 10.44, 8.28], [0.97, 4.04, 1.14], [5.48, 1.79, 0.1], [6.95, 1.13, 2.16], [8.78, 7.18, 4.44], [9.47, 8.12, 6.89], [7.16, 7.53, 8.11], [2.42, 9.26, 6.2], [0.14, 0.08, 3.28], [10.34, 3.63, 4.62], [0.15, 8.68, 4.73], [9.25, 5.69, 6.27], [9.61, 5.09, 2.11], [6.26, 9.69, 3.36], [6.53, 7.18, 2.37], [1.38, 2.44, 3.8], [4.36, 2.54, 2.54], [9.24, 1.21, 0.41]], "Ta": [[1.39, 0.48, 10.14], [7.79, 7.11, 6.47], [4.29, 2.77, 9.94], [2.48, 3.42, 5.41], [7.29, 0.98, 10.95], [7.3, 0.25, 3.93], [4.79, 6.31, 1.87], [10.07, 8.94, 8.66], [8.01, 0.9, 7.54], [6.1, 3.0, 2.09], [7.64, 4.09, 9.89], [3.42, 8.69, 0.5], [0.35, 4.32, 3.11], [1.29, 10.12, 5.04], [10.65, 1.59, 4.3], [10.53, 2.62, 0.46], [1.84, 5.54, 10.99], [4.73, 5.56, 5.61], [7.67, 8.27, 3.35], [4.54, 10.45, 8.78], [10.6, 6.94, 5.33], [9.41, 6.29, 0.77], [4.84, 1.59, 6.22]]}}, "density": {"method": "The volume that VASP's r²SCAN+rVV10 gave after the learned potential's quench.", "known_error": "It was 4% from the measured density (root mean square) in 45 oxide glasses and dense films.", "g_per_cm3": 7.7}, "thermal_conductivity": {"method": "Calculated by the harmonic theory of Allen and Feldman, in r²SCAN+rVV10 without spin, by our plane-wave PAW DFT code. That relaxed the cell's atoms again at its volume, to 0.003 eV/Å, and found its force constants by perturbation theory, at 500 eV and Γ. They were interpolated to 4×4×4 wavevectors, with the long-ranged forces of the Born charges. A mode's diffusivity sums its couplings to the others by the heat flux, and we gave that sum's delta function a Gaussian's standard deviation of 1.1 meV, which is four spacings of the lower half of the modes. The modes have Bose–Einstein statistics, and the structure is frozen at every temperature. Anharmonicity, the long free paths of sound waves, any electrons' heat and a film's interfaces are left out.", "known_error": "It usually reads low, and it failed its check on films. For about 55 bulk oxide glasses at room temperature, it gave a median 0.8 of the measured value, and 0.65 to 1.1 for eight in ten. About a quarter of those were measured as diffusivities, which we multiplied by our own heat capacities. For 19 oxide and nitride films the median was 0.8 too, but that range was 0.5 to 1.6, and it predicted the changes between one laboratory's films no better than assuming none. In–Zn and In–Ga–Zn oxides read 0.45 to 0.75, and no oxide of Hf or Zr could be checked. Other temperatures are nearly unchecked, and the cold values can be much lower still, as Si₃N₄'s was at 100 K.", "at_300_k_w_per_m_k": 0.707, "along_x_y_and_z_at_300_k_w_per_m_k": [0.791, 0.687, 0.642], "by_temperature_w_per_m_k": {"100 K": 0.377, "150 K": 0.502, "200 K": 0.592, "250 K": 0.658, "300 K": 0.707, "400 K": 0.769, "500 K": 0.805, "600 K": 0.827}}, "dielectric_response": {"method": "Perturbation theory in r²SCAN+rVV10 by our DFT code, on a shifted 2×2×2 mesh, with the ions' part from the harmonic modes at Γ. One soft mode can dominate that part in a cell.", "known_error": "These weren't themselves checked against measurements. In 356 oxide cells both constants were a median 2% above those of a method in VASP, whose static constant erred by about 25% against measured oxides. That one was 1.6 to 1.8 times too high for five of nine films with much La or Zr, and only 0.4 to 0.6 of the four highest measured constants, those of Nb₂O₅, SrTa₂O₆, LaLuO₃ and a bismuth borate.", "electronic_dielectric_constant": 4.39, "static_dielectric_constant": 23.6, "mean_born_charges_e": {"La": 4.58, "O": -2.5, "Ta": 5.99}}, "run_times": ["r²SCAN+rVV10 relaxation, perturbation theory with a field and Allen–Feldman sums in our DFT code (98 atoms): 700 s on 16 vCPUs (AMD EPYC)."]}